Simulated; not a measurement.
{"formula": "K2CuP4O12", "space_group": "Cc", "property": "surface energy and band edges", "of": {"face": "(1 1 -1)", "terminations": ["O, with O at 0.28 Å and KCu at 0.44 Å beneath it as cut", "O, with O at 0.09 Å and K at 0.41 Å beneath it as cut"]}, "method": {"name": "r²SCAN on a slab, with HSE06 for the band edges that are marked so", "program": "dft", "known_error": "We haven't tested such a face's values against measurement."}, "notes": ["The slab was started in the crystal's magnetic order, and no other was tried at the face.", "The moments are sizes, for each element's outermost atoms, however deep those lie. Each is within a sphere whose radius is about 0.4 of its atom's shortest bond, so a change in that bond at the face changes the value by that alone.", "The cut parts a slightly buckled plane of atoms, and a face that ends in the whole plane can have very different values.", "The slab's two sides differ, so its energy and stress are their means, and any pair of numbers is in the order of the terminations.", "The slab's atoms weren't shaken in DFT, so any distortion that orders the orbitals at the face may have been missed. In our tests with a U on six faces whose ions have a choice of orbitals, shaking lowered two surface energies, by 12 and 23%.", "The slab is bare and stoichiometric. A learned potential (PET-OMat) chose its cut and starting positions, from which r²SCAN relaxed it, with its middle held. A reconstruction may have been missed.", "The remaining notes are on the crystal's structure and ground state.", "r²SCAN can choose the wrong magnetic order, or give one to a crystal that really has none."], "caution": "The crystal's structure or ground state is in some doubt; see the notes after the results.", "structure": {"cell": {"a": 10.908, "b": 12.197, "c": 7.946, "beta": 100.23}, "sites": [["K", "4a", 0, 0.1285, 0], ["K", "4a", 0.1964, 0.361, 0.8059], ["Cu", "4a", 0.3636, 0.159, 0.1501], ["P", "4a", 0.0268, 0.1583, 0.48], ["P", "4a", 0.1834, 0.3144, 0.3223], ["P", "4a", 0.2477, 0.0698, 0.7317], ["P", "4a", 0.4799, 0.074, 0.5944], ["O", "4a", -0.0023, 0.353, 0.9519], ["O", "4a", 0.0777, 0.2238, 0.3306], ["O", "4a", 0.0988, 0.4176, 0.2472], ["O", "4a", 0.1458, 0.0877, 0.5621], ["O", "4a", 0.2158, 0.1354, 0.8745], ["O", "4a", 0.2533, 0.2793, 0.1843], ["O", "4a", 0.2524, 0.3438, 0.4929], ["O", "4a", 0.2621, 0.0521, 0.2489], ["O", "4a", 0.3699, 0.1231, 0.6802], ["O", "4a", 0.4326, 0.419, 0.8911], ["O", "4a", 0.4622, 0.0466, 0.0643], ["O", "4a", 0.4957, 0.2645, 0.1131]], "relaxed_in": "r²SCAN", "starting_structure": "a calculated one from the Materials Project", "slab": {"atoms": 114, "thickness_A": 18.1, "surface_cell": {"a": 8.18, "b": 10.71, "gamma": 100.0}}}, "values": {"mean_surface_energy_J_per_m2": 0.38, "ionisation_energy_eV": null, "electron_affinity_eV": null, "mean_tensile_surface_stress_averaged_over_directions_N_per_m": 0.2, "outer_atoms_move_out_from_slab_middle_A": [{"O": -0.08}, {"O": -0.13}], "moment_within_spheres_of_topmost_atoms_μB": [{"Cu": 0.69}, {"Cu": 0.69}], "their_moment_within_spheres_in_the_crystal_μB": [{"Cu": 0.75}, {"Cu": 0.75}]}, "ground_state": {"method": "r²SCAN", "program": "dft", "energy_above_hull_meV_per_atom": 0, "magnetic_order": "ferromagnetic", "kind_of_order_is_decided_in_this_method": false}, "notes_on_the_results": {"notes": ["Once relaxed, the slab seems to have an electric field inside, which tilts its levels from one face to the other. So its levels are unreliable, and aren't given as values.", "The cut breaks 15.1 K–O (2.64 to 3.33 Å) and 3.5 Cu–O (1.95 to 2.49 Å) bonds per nm², besides 1.2 Cu–O (2.58 Å) contacts, for the two new faces together.", "The remaining notes are on the crystal's structure and ground state.", "The magnetic order is undecided, since the lowest states are too close to rank with confidence.", "Without a U, the gap in r²SCAN of a compound with moments on an open d shell can be several times too narrow."]}, "run_times": {"this_property": ["The learned potential PET-OMat, first guess at the structure, which DFT may not use (38 atoms): 16 s on 4 vCPUs (AMD EPYC).", "The learned potential PET-OMat, screening and relaxations of candidate slabs, 5 runs: from 8 s (at most 96 atoms) to 15 min (at most 200 atoms, 8 faces) on 16 vCPUs, summing to 29 min.", "r²SCAN single point, 14 runs (spin-polarised): from 18 s (38 atoms, 28 k-points) to 12 min (228 atoms, 9 k-points, cell with vacuum) on 16 vCPUs, summing to 55 min.", "r²SCAN single point (38 atoms, 24 k-points, spin-polarised): 1.8 min on 4 vCPUs (Intel Xeon Platinum 8488C).", "r²SCAN single point, 2 runs (spin-polarised): 4 s (38 atoms, 72 k-points) and 6 s (76 atoms, 12 k-points, cell with vacuum) on one H100 GPU.", "r²SCAN single point (228 atoms, 25 k-points, spin-polarised, cell with vacuum): 40 min on 32 vCPUs (Intel Xeon).", "r²SCAN relaxation in a fixed cell, 5 runs (spin-polarised, cell with vacuum): from 1.7 min (76 atoms, 4 k-points, 9 steps) to 9.7 min (152 atoms, 4 k-points, 9 steps) on 16 vCPUs, summing to 24 min.", "r²SCAN relaxation in a fixed cell (76 atoms, 6 k-points, spin-polarised, cell with vacuum, 9 steps): 10 s on one H100 GPU.", "r²SCAN single point with band energies, 4 runs (spin-polarised): from 14 s (38 atoms, 18 k-points, bands at 1 k-point) to 39 min (228 atoms, 9 k-points, bands at 12 k-points, cell with vacuum) on 16 vCPUs, summing to 53 min.", "HSE06 single point with band energies (38 atoms, 18 k-points, bands at 2 k-points, spin-polarised): 3.0 min on 16 vCPUs (Intel Xeon).", "HSE06 single point, 3 runs (spin-polarised, cell with vacuum): from 3.1 min (76 atoms, 4 k-points) to 60 min (152 atoms, 4 k-points) on 16 vCPUs, summing to 78 min.", "Together these used 86 vCPU-hours and 21 s of an H100.", "These runs were for 3 cuts of its faces together."]}}